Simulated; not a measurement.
{"formula": "FeZrTe", "space_group": "F-43m", "property": "Seebeck coefficient against doping and temperature", "of": {"carriers": "electrons"}, "method": {"name": "Boltzmann equation at a constant relaxation time, on r²SCAN's bands with spin–orbit coupling", "program": "The DFT code and BoltzTraP2 26.3.1", "known_error": "In our only tests with gaps over 1 eV in r²SCAN, on three oxides and TiCoSb, whose gaps reach 2.2 eV, it fell short of all 14 measured coefficients, typically by a third."}, "notes": ["BoltzTraP2 interpolated the bands from 172 k-points that symmetry leaves distinct, and misses further points near the edges by about 1 meV.", "Each mass is that of one parabolic band with as many electrons and the same conductivity or Seebeck coefficient. Those are of the electrons alone, and count the undoped crystal's own among them.", "While one sign of carrier conducts, the coefficient depends on how the relaxation time changes with energy, and not on its length. The second set of values has scattering in proportion to the density of states, which in doped crystals missed measurements by more, nearly always falling short, and sometimes had the wrong sign.", "Doping only moves the Fermi level in the static crystal's bands, which is crude at 10²¹ per cm³. Phonon drag and polarons are left out, and whether the crystal can be so doped or so heated isn't calculated.", "The remaining notes are on the crystal's structure and ground state.", "The gap in r²SCAN is typically 20 to 30% too narrow, by our tests.", "r²SCAN puts the magnetic metals Cr, Fe and Co too low in energy beside many of their compounds, so this crystal's energy above the hull may be too high."], "caution": "Some of these results are doubtful; see the notes after them.", "structure": {"cell": {"a": 6.056}, "sites": [["Fe", "4a", 0, 0, 0], ["Zr", "4c", 0.25, 0.25, 0.25], ["Te", "4d", 0.75, 0.75, 0.75]], "relaxed_in": "r²SCAN", "starting_structure": "a calculated one from the Alexandria database"}, "values": {"net_doping_per_cm3": [1e+18, 1e+19, 1e+20, 1e+21], "seebeck_coefficient_microvolt_per_K": {"300 K": [-731, -533, -338, -166], "600 K": [-833, -635, -437, -245], "900 K": [-687, -676, -480, -284]}, "seebeck_coefficient_with_scattering_by_density_of_states_microvolt_per_K": {"300 K": [-641, -443, -251, -108], "600 K": [-778, -580, -384, -206], "900 K": [-531, -640, -446, -255]}, "conductivity_over_relaxation_time_1e18_per_ohm_m_s": {"300 K": [0.02, 0.2, 1.9, 17], "600 K": [0.016, 0.16, 1.6, 15], "900 K": [0.018, 0.15, 1.5, 15]}, "undoped_seebeck_coefficient_microvolt_per_K": {"900 K": 163}, "undoped_seebeck_coefficient_with_scattering_by_density_of_states_microvolt_per_K": {"900 K": 396}, "undoped_conductivity_over_relaxation_time_1e18_per_ohm_m_s": {"900 K": 0.011}, "undoped_carriers_of_each_sign_per_cm3": {"900 K": 2.9e+17}, "fermi_level_above_the_conduction_band_bottom_eV": {"300 K": [-0.15, -0.09, -0.03, 0.04], "600 K": [-0.37, -0.25, -0.13, 0.0], "900 K": [-0.6, -0.43, -0.25, -0.06]}, "conductivity_mass_in_electron_masses": {"300 K": [1.4, 1.4, 1.5, 1.7], "600 K": [1.8, 1.8, 1.8, 1.8], "900 K": [1.9, 1.9, 1.9, 1.9]}, "seebeck_mass_in_electron_masses": {"300 K": [6.3, 6.3, 6.4, 7.1], "600 K": [6.9, 6.9, 7.0, 7.0], "900 K": [6.5, 6.5, 6.5, 6.4]}, "highest_power_factor_over_relaxation_time_1e10_W_per_m_K2_s": {"300 K": 46, "600 K": 93, "900 K": 120}, "doping_at_that_power_factor_per_cm3": {"300 K": 1e+21, "600 K": 1e+21, "900 K": 1e+21}, "seebeck_coefficient_at_that_power_factor_microvolt_per_K": {"300 K": -166, "600 K": -245, "900 K": -284}, "gap_of_these_bands_eV": 1.35}, "ground_state": {"method": "r²SCAN", "program": "dft", "energy_above_hull_meV_per_atom": 250, "magnetic_order": "none"}, "notes_on_the_results": {"notes": ["The undoped crystal's own electrons and holes change the coefficient by 10 μV/K or more up to 10¹⁸ per cm³ at 900 K, and the second set's often at heavier doping and lower temperature too. Those values hang on the gap, and on giving electrons and holes the same relaxation time. r²SCAN usually makes a gap too narrow. HSE06 gives these bands a gap of 1.77 eV.", "The bands have a gap of 1.35 eV, against a gap of 1.35 eV without spin–orbit coupling.", "Within 0.3 eV of their bottom, the conduction bands have minima at a point near k = (0.48, 0, 0) (6 valleys) and at X (3 valleys, 0.15 eV higher). Here k is in the reciprocal axes of the conventional cell. Valleys with a barrier of under 15 meV between them count as one.", "The undoped values hang on the gap, and the coefficient above all on the assumption that electrons and holes have the same relaxation time. At 300 and 600 K the gap is too wide for the sums to give them.", "The highest power factor is sought among the dopings of 10¹⁷ to 10²¹ per cm³ that give the coefficient the carriers' own sign, and leave the Fermi level within 0.5 eV of the gap. At 300, 600 and 900 K it is still rising at one of those limits."]}, "run_times": {"this_property": ["r²SCAN+SOC single point with band energies, 3 runs (3 atoms, 6×6×6 k-mesh): from 16 s (bands at 35 k-points) to 37 s (bands at 132 k-points) on 4 vCPUs (Intel Xeon), summing to 72 s.", "BoltzTraP2, band interpolation and Boltzmann transport (3 atoms, 16 bands, 172 irreducible k-points): 27 s on 4 vCPUs (AMD EPYC).", "BoltzTraP2, band interpolation and search for valleys (3 atoms, 16 bands, 172 irreducible k-points): 8 s on 4 vCPUs (AMD EPYC).", "Together these used 7.1 vCPU-minutes."]}}